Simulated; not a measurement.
{"formula": "Ba3Ho4O9", "space_group": "R32", "property": "large polarons", "method": {"name": "r²SCAN, by Fröhlich's model and Feynman's solution of it, from the band masses, the Born charges and the vibrations at Γ", "program": "our DFT code", "known_error": "In our tests on six simple semiconductors and halides, the electrons' coupling lay within 20% of the value that follows from measurements in five (listed by Devreese, arXiv:cond-mat/0004497) and was half of it in CuCl (whose measured phonon we took from memory), and holes, edges of d or f bands and compounds of Pb, Bi or Po weren't tested; none of those tests used our PAW files with 4f in the core."}, "notes": ["With 4f held in the core, the band edges are those of the other electrons, and the real crystal may have a 4f level between them.", "Masses are in electron masses, at the polar phonons' energy from each band edge, and α is the Fröhlich coupling. The model leaves out short-range forces, which can trap a carrier whatever its α.", "Here k is in the reciprocal vectors of the cell that is given.", "The remaining notes are on the crystal's structure and ground state.", "Ho is calculated as trivalent, with its 4f electrons held in the core, so their moment and levels are left out. Its PAW file is pslibrary's, regenerated with an added f projector that was set by agreement with VASP.", "The gap in r²SCAN is usually too narrow, but the 4f levels that are left out, above all Pr's and Tb's, can really lie inside a wide gap, and make the real one narrower still."], "caution": "Some of these results are doubtful; see the notes after them.", "structure": {"cell": {"a": 6.066, "c": 25.263}, "sites": [["Ba", "3a", 0, 0, 0], ["Ba", "6c", 0, 0, 0.4174], ["Ho", "6c", 0, 0, 0.1568], ["Ho", "6c", 0, 0, 0.2819], ["O", "9d", 0.4393, 0, 0], ["O", "18f", 0.0135, 0.5643, 0.4438]], "relaxed_in": "r²SCAN", "starting_structure": "a calculated one from the Materials Project"}, "values": {"electron_frohlich_coupling": null, "electron_polaron_binding_meV": null, "electron_polaron_mass_m_e": null, "hole_frohlich_coupling": null, "hole_polaron_binding_meV": null, "hole_polaron_mass_m_e": null, "mean_longitudinal_polar_phonon_meV": null}, "ground_state": {"method": "r²SCAN", "program": "our DFT code", "energy_above_hull_meV_per_atom": 24, "magnetic_order_without_4f_moments": "none"}, "notes_on_the_results": {"notes": ["A polar vibration is so soft that the coupling depends on small errors in the forces. The lowest polar one lies at 18 cm⁻¹, and its kinetic energy is 83% Ba and 10% O. Adding (2.5 meV)² to the square of each vibration's energy changes the coupling by more than our limit of 8%.", "ε∞ is 3.93 and ε₀ is too large to be sure of, and 1/ε∞ − 1/ε₀, as a mean over directions, is 0.227. The longitudinal polar modes that screen most lie between 5 and 75 meV. One mean stands for them only roughly. Of all this, only ε∞ counts as a value.", "Electrons, at Γ: the conductivity mass is 0.62, and α uses ⟨√m⟩² = 0.63. Summed over the polar modes, α is 3.72, and with a mean phonon of 39 meV the length √(ħ/2mω) is 12.4 Å. The polaron is bound by 155 meV, and its mass is 1.5. Another valley at the zone-boundary point k = (0.5, 0, 0.5), 0.12 eV further from the gap, is left out. None of these numbers for the electrons counts as a value, since they rest on that soft vibration.", "Holes, at Γ: the conductivity mass is 1.2, and α uses ⟨√m⟩² = 1.4. Summed over the polar modes, α is 5.40, and with a mean phonon of 40 meV the length √(ħ/2mω) is 8.3 Å. The polaron is bound by 234 meV, and its mass is 15. With the band's anisotropy, the coupling is taken to add to the polaron's mass as α = 6.86 would in a round band. By direction and band, the masses run from about 0.57 to 2.4 or more, so one mass stands for them only roughly. The polaron's mass is unsure, since at so strong a coupling it rises steeply with any error in α, and the carrier may trap itself. Another valley at a point near k = (0, 0.32, 0.65), 0.06 eV further from the gap, is left out. None of these numbers for the holes counts as a value, since they rest on that soft vibration.", "The lowest vibration at Γ, at 18 cm⁻¹, is too near zero to tell whether the crystal would distort.", "The remaining notes are on the crystal's structure and ground state.", "The crystal's relaxation began in space group R3 with 16 atoms in the primitive cell, and ended within 0.03 Å of the higher symmetry of space group R32.", "The crystal lies 24 meV per atom above another structure of this formula, one from our own calculations in space group R-3c."]}, "run_times": {"this_property": ["Our DFT code, r²SCAN DFPT Γ-point phonons, permittivity and Born charges with their ground state (16 atoms, 49 k-points, 64-point k-mesh for the field's response in a reduced basis): 8.9 min on 16 vCPUs (AMD EPYC).", "Our DFT code, r²SCAN single point with band energies (16 atoms, 49 k-points, bands at 77 k-points): 11 s on 16 vCPUs (AMD EPYC).", "Our DFT code, r²SCAN single point with band energies, 6 runs (16 atoms, 49 k-points): from 17 s (bands at 15 k-points) to 34 s (bands at 22 k-points) on 4 vCPUs (Intel Xeon), summing to 2.3 min.", "Together these used 2.6 vCPU-hours."]}}